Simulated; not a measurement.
{"title": "O₃ breaking its O–O bond, on a free monolayer of WS₂", "sort": "an etchant's dissociation", "process": "chemical etching, by neutral molecules or atoms in a vacuum, with no ions, light or solvent", "equation": "the surface + O₃(g) → O (on 1 S) + O₂ (near the surface, with no covalent bond to it)", "notation": "A star marks an atom that is bound to the rest of the solid, a dot a dangling bond, and (g) one molecule or atom in the gas.", "surface": "a free monolayer of WS₂.", "molecules": ["O₃, ozone"], "series": [{"series": "A molecule breaks one of its bonds on a bare surface (the surface: a free monolayer of WS₂)", "what_changes": "the etchant", "here": "O₃"}, {"series": "A molecule breaks one of its bonds on a bare surface (the etchant: O₃)", "what_changes": "the surface and its site", "here": "a free monolayer of WS₂"}], "method": {"slab": "The sheet has the bulk crystal's lattice, and one atom is held so that it can't drift. For this record DFT relaxed all but the 1 held atoms of the slab's 48 (W₁₆S₃₂), in a periodic cell of 12.68 by 12.68 Å at 120° (1.39 nm²) that is 20 Å high.", "dft": "Plane-wave PAW DFT, with a cutoff of 540 eV (around which the plane waves fade out), a 2×2 mesh of k-points shifted from Γ by 0.5 and 0.5 of a step, Gaussian smearing of 0.01 eV and a dipole correction. Each gas is one molecule in a box, at the same cutoff. Structures were converged on r²SCAN+rVV10's own forces, to 0.03 eV/Å unless a doubt says otherwise, by our optimiser, in which a learned potential only chooses the next point. Each energy is then a single point with a search for lower electronic states, magnetic ones included. The values in HSE06-D3(BJ), rev-vdW-DF2 and RPBE are such single points on r²SCAN+rVV10's structures, and not those methods' own minima or saddles. RPBE has no dispersion term, so can put a state that dispersion binds, as it does a large adsorbed molecule, far too high.", "search": "Paths were searched with the potential PET-MAD (PET-MAD-S 1.6, learned from r²SCAN without spin), with D3(BJ) added. From 2 choices of reacting atoms it relaxed 112 poses with the bonds half made, tried to climb from 16 of them to saddles, and drove the bonds from 10 other starts, and found 10 paths, repeats included. The choices were of these sorts: with only O drawn to S; with O drawn to S and O to S. 4 of the lowest paths were then tried in DFT. The record gives one that runs downhill from the gas if there is one, and otherwise the lowest, preferring those without side reactions. Each saddle has a negative curvature in DFT, and was followed down on both sides. A lower path, or another reaction altogether, may exist. Any barrier between the gas and the path's start wasn't searched for in DFT. Beside those counts, a second search from 40 new starts, with another learned potential, offered DFT no further path. The lowest product was sought from poses of the whole gas, and then by 532 relaxations in another learned potential, with the fragments set down at random sites or as in like cases' products. DFT relaxed 4 of the forms that those searches gave. The times that are listed leave out those searches' runs on the potentials.", "zero_point_terms": "They are harmonic, from the vibrations of 7 atoms at and around the reacting bonds, with all the others held."}, "known_errors": ["This sort of step hasn't been checked against measurements. Where 17 saddles from the same search were set against experiments, mostly for small molecules on silicon and metals, r²SCAN+rVV10's energy from the gas was off by 0.38 eV on average (70% of their mean size), and too low in 16.", "In a random 44 steps with a whole barrier, a harder search from another seed moved that by a mean 0.04 eV (3%), and lowered no highest saddle by over 0.05 eV, but in two it found only a barrier 0.3 or 0.5 eV (5 or 48%) higher. Of eight with a partial or stray path, it lowered one by 1.05 eV (75% of those barriers' mean). Of 11 with no barrier, it gave a saddle in one. ", "Energies are electronic ones, extrapolated to no smearing, with no zero-point, thermal or entropy terms and no spin–orbit coupling. They hold for this slab and coverage, and the slab's size wasn't varied for this case.", "The usual search tries only some starts, at nearby pairs of sites, so for a dissociation it can miss a much easier route, such as an attack from another side or by a farther atom."], "doubts": ["Some of these results are doubtful; see the notes after them."], "reacting_bonds": {"mechanism_searched": "One O–O bond parts. The halves were drawn towards open atoms of the surface, but are free to end anywhere, or to part further.", "site_and_mechanism": "with only O drawn to S", "bonds_to_break": ["O49–O50"], "pairs_that_the_search_drew_together": ["S33–O49"]}, "outcome": "One saddle was found on the path.", "values": [{"quantity": "barrier", "definition": "The energy of the saddle less that of the path's start.", "eV": {"r²SCAN+rVV10": 0.68, "HSE06-D3(BJ)": 0.97, "rev-vdW-DF2": 0.64, "RPBE": 0.76}, "agreement": "The slab's 3 methods with dispersion span 0.33 eV, or 49% of r²SCAN+rVV10's value.", "zero_point_term_to_add_eV": {"r²SCAN+rVV10": -0.05}}, {"quantity": "saddle's energy from the gas", "definition": "The energy of the saddle less that of the reactants apart. It's negative where the saddle lies below the gas's level.", "eV": {"r²SCAN+rVV10": 0.41, "HSE06-D3(BJ)": 0.79, "rev-vdW-DF2": 0.38, "RPBE": 0.86}, "agreement": "The slab's 3 methods with dispersion agree on the sign, and span 0.41 eV, or 100% of r²SCAN+rVV10's value. RPBE, without dispersion, has the same sign as r²SCAN+rVV10.", "zero_point_term_to_add_eV": {"r²SCAN+rVV10": -0.01}}, {"quantity": "reverse barrier", "definition": "The energy of the saddle less that of the path's end.", "eV": {"r²SCAN+rVV10": 2.75, "HSE06-D3(BJ)": 3.15, "rev-vdW-DF2": 2.2, "RPBE": 2.4}, "agreement": "The slab's 3 methods with dispersion span 0.95 eV, or 35% of r²SCAN+rVV10's value.", "zero_point_term_to_add_eV": {"r²SCAN+rVV10": -0.05}}, {"quantity": "largest rise", "definition": "Each method's own largest rise from one state to a later one, between the reactants and the products, among the states that it calculated. In r²SCAN+rVV10 it's from the path's start to the saddle.", "eV": {"r²SCAN+rVV10": 0.68, "HSE06-D3(BJ)": 0.97, "rev-vdW-DF2": 0.64, "RPBE": 0.86}, "agreement": "The slab's 3 methods with dispersion span 0.33 eV, or 49% of r²SCAN+rVV10's value.", "zero_point_term_to_add_eV": {"r²SCAN+rVV10": -0.05}}, {"quantity": "adsorption energy", "definition": "The energy of the path's start less that of the reactants apart. It's negative where the gas binds, before it reacts. Only places near the reacting sites were searched.", "eV": {"r²SCAN+rVV10": -0.27, "HSE06-D3(BJ)": -0.18, "rev-vdW-DF2": -0.25, "RPBE": 0.1}, "agreement": "The slab's 3 methods with dispersion agree on the sign, and span 0.09 eV, or 33% of r²SCAN+rVV10's value. RPBE, without dispersion, has the opposite sign to r²SCAN+rVV10.", "zero_point_term_to_add_eV": {"r²SCAN+rVV10": 0.04}}, {"quantity": "reaction energy", "definition": "The energy of the path's end less that of the reactants apart. It's negative where the step releases energy. The product is the minimum in which this path ends, and may not be the lowest.", "eV": {"r²SCAN+rVV10": -2.34, "HSE06-D3(BJ)": -2.36, "rev-vdW-DF2": -1.81, "RPBE": -1.54}, "agreement": "The slab's 3 methods with dispersion agree on the sign, and span 0.55 eV, or 24% of r²SCAN+rVV10's value. RPBE, without dispersion, has the same sign as r²SCAN+rVV10.", "zero_point_term_to_add_eV": {"r²SCAN+rVV10": 0.04}}], "rate_constants": {"about": "log₁₀ of rates in s⁻¹ over one saddle at one site, by harmonic transition-state theory. Each takes its method's energies, and r²SCAN+rVV10's quantum vibrations of the atoms that the zero-point terms cover, with those under 50 cm⁻¹ raised to that. The spread is that of the methods with dispersion. It isn't the whole error, since tunnelling, other paths, anharmonic motion and the other atoms' entropy are left out. None is given where a barrier is too low for the theory, or from a molecule that the method binds by under 3kT. They haven't been checked against measurements, and aren't rates of growth or etching.", "tables": [{"of": "From the gas over the saddle. It's for a free site and an ideal gas at 1 Torr, and holds while adsorbed molecules mostly desorb again. None is given where they would mostly fill the site.", "rates": [{"celsius": 25, "log10_per_second": {"r²SCAN+rVV10": -4.9, "HSE06-D3(BJ)": -11.2, "rev-vdW-DF2": -4.4, "RPBE": -12.4}, "spread_in_decades": 6.8}, {"celsius": 250, "log10_per_second": {"r²SCAN+rVV10": -1.5, "HSE06-D3(BJ)": -5.1, "rev-vdW-DF2": -1.2, "RPBE": -5.8}, "spread_in_decades": 3.9}, {"celsius": 600, "log10_per_second": {"r²SCAN+rVV10": 0.5, "HSE06-D3(BJ)": -1.7, "rev-vdW-DF2": 0.7, "RPBE": -2.1}, "spread_in_decades": 2.4}]}, {"of": "From the path's start over the saddle. The molecule can desorb instead, so this doesn't rank gases by how readily they react.", "rates": [{"celsius": 25, "log10_per_second": {"r²SCAN+rVV10": 1.7, "HSE06-D3(BJ)": -3.1, "rev-vdW-DF2": 2.5, "RPBE": null}, "spread_in_decades": 5.6}, {"celsius": 250, "log10_per_second": {"r²SCAN+rVV10": 6.5, "HSE06-D3(BJ)": null, "rev-vdW-DF2": 6.9, "RPBE": null}}, {"celsius": 600, "log10_per_second": {"r²SCAN+rVV10": 9.0, "HSE06-D3(BJ)": null, "rev-vdW-DF2": null, "RPBE": null}}]}, {"of": "Backwards from the path's end over the saddle.", "rates": [{"celsius": 25, "log10_per_second": {"r²SCAN+rVV10": -33.9, "HSE06-D3(BJ)": -40.5, "rev-vdW-DF2": -24.5, "RPBE": -27.9}, "spread_in_decades": 16.0}, {"celsius": 250, "log10_per_second": {"r²SCAN+rVV10": -14.2, "HSE06-D3(BJ)": -18.0, "rev-vdW-DF2": -8.8, "RPBE": -10.8}, "spread_in_decades": 9.2}, {"celsius": 600, "log10_per_second": {"r²SCAN+rVV10": -3.7, "HSE06-D3(BJ)": -6.0, "rev-vdW-DF2": -0.5, "RPBE": -1.7}, "spread_in_decades": 5.5}]}]}, "notes": ["A separate search over sites and conformers found no product of this equation alone that lies more than 0.05 eV below this path's.", "In HSE06-D3(BJ) the atoms' moments differ much from r²SCAN+rVV10's in the path's start."], "states": {"about": "All of these are r²SCAN+rVV10's, unless a key names another method. An atom's number is its place in the cell, and a bonded neighbour is any atom within about 1.3 times the sum of the covalent radii, which at a saddle can be a mere contact. Energies count from the surface before the step, with any arriving gas far away. An imaginary wavenumber is from DFT's curvature along a direction that the optimiser's model gave, so its size is a lower limit. Stiff vibrations are the harmonic ones above 1300 cm⁻¹, of the atoms around the reacting bonds alone. Atoms' moments are Hirshfeld's. A slab's gap and edges are those of the whole thin slab at its k-points, surface states and underside included, so they aren't the material's own. Those points omit Γ, so they can overstate even the slab's gap, and serve only to compare states. Where a molecule has no bound empty level, its LUMO is a state of its box. The dipole is the whole cell's, and is positive where its positive end is on top.", "in_order": [{"state": "the surface before the step", "is": "a minimum", "bonded_neighbours_Å": {"S33": "W21 2.41, W20 2.41, W17 2.41"}, "bader_charges_e": {"S33": -0.73}, "gap_eV": {"r²SCAN+rVV10": 2.11, "HSE06-D3(BJ)": 2.49}, "band_edges_from_the_vacuum_eV": {"r²SCAN+rVV10": {"highest_filled": -6.01, "lowest_empty": -3.9}, "HSE06-D3(BJ)": {"highest_filled": -6.19, "lowest_empty": -3.69}}, "dipole_e_Å": 0.0}, {"state": "the arriving gas", "is": "a molecule of O₃", "lengths_Å": {"O49–O50": 1.27}, "bonded_neighbours_Å": {"O49": "O50 1.27", "O50": "O51 1.27, O49 1.27"}, "bader_charges_e": {"O49": -0.1, "O50": 0.21}, "moments_muB": {"molecule": 0.0, "O49": -0.34, "O51": 0.34}, "homo_lumo_gap_eV": {"r²SCAN+rVV10": 2.37, "HSE06-D3(BJ)": 4.42}}, {"state": "the path's start", "is": "a minimum", "energy_eV": -0.27, "lengths_Å": {"O49–O50": 1.27, "S33–O49": 2.99}, "bonded_neighbours_Å": {"S33": "W17 2.40, W20 2.40, W21 2.40", "O49": "O50 1.27", "O50": "O51 1.27, O49 1.27"}, "bader_charges_e": {"S33": -0.69, "O49": -0.16, "O50": 0.2, "sum over the atoms from the gas": -0.13}, "gap_eV": {"r²SCAN+rVV10": 0.5, "HSE06-D3(BJ)": 1.35}, "dipole_e_Å": -0.11}, {"state": "the saddle", "is": "a saddle", "energy_eV": 0.41, "lengths_Å": {"O49–O50": 1.59, "S33–O49": 1.86}, "imaginary_wavenumber_per_cm": 517, "stiff_vibrations_per_cm": [1307], "bonded_neighbours_Å": {"S33": "O49 1.86, W21 2.38, W20 2.38, W17 2.39", "O49": "O50 1.59, S33 1.86", "O50": "O51 1.23, O49 1.59"}, "bader_charges_e": {"S33": -0.37, "O49": -0.44, "O50": 0.08, "sum over the atoms from the gas": -0.47}, "moments_muB": {"cell": 0.0, "O51": 0.45, "O49": -0.28, "O50": 0.28, "S33": -0.17}, "gap_eV": {"r²SCAN+rVV10": 0.8, "HSE06-D3(BJ)": 1.39}, "dipole_e_Å": -0.28}, {"state": "the path's end", "is": "a minimum", "energy_eV": -2.34, "lengths_Å": {"O49–O50": 3.32, "S33–O49": 1.47}, "stiff_vibrations_per_cm": [1623], "bonded_neighbours_Å": {"S33": "O49 1.47, W21 2.37, W20 2.38, W17 2.38", "O49": "S33 1.47", "O50": "O51 1.21"}, "bader_charges_e": {"S33": 0.47, "O49": -1.24, "O50": -0.01, "sum over the atoms from the gas": -1.24}, "moments_muB": {"cell": 2.0, "O51": 1.0, "O50": 0.99}, "gap_eV": {"r²SCAN+rVV10": 2.06, "HSE06-D3(BJ)": 2.44}, "dipole_e_Å": -0.23}]}, "structures": {"about": "Positions in Å of the reacting groups and the atoms that hold them, with the vacuum along +z. The minima and saddles are r²SCAN+rVV10's. The slab is periodic in its plane, so two bonded atoms may be printed a cell apart.", "the path's start": "W17 0.00 1.83 7.56; W20 1.59 -0.92 7.56; W21 3.17 1.83 7.57; S33 1.58 0.91 9.11; O49 2.56 0.22 11.85; O50 2.56 1.47 12.07; O51 1.47 2.09 11.85", "the saddle": "W17 -0.01 1.83 7.57; W20 1.59 -0.92 7.57; W21 3.17 1.83 7.58; S33 1.58 0.91 9.09; O49 1.74 0.77 10.94; O50 2.51 1.91 11.74; O51 1.79 2.86 12.04", "the path's end": "W17 -0.03 1.85 7.53; W20 1.59 -0.95 7.53; W21 3.20 1.85 7.53; S33 1.59 0.92 9.00; O49 1.59 0.91 10.48; O50 4.00 2.39 12.22; O51 2.94 2.86 12.56"}, "notes_on_the_results": {"doubts": ["The total spin changes between the saddle and the path's end. The crossing between the spin states wasn't calculated, and may lie higher or slow the step.", "The program warned of the electronic state or energy of the path's end (uncompensated moments)."]}, "run_times": ["search for the step's paths with the learned potential PET-MAD and D3(BJ) (51 atoms): 499 s on 16 vCPUs (Intel Xeon).", "starts for a second search with the learned potential PET-MAD and D3(BJ) (51 atoms): 100 s on 8 vCPUs (Intel Xeon).", "searches for saddles and their ends with a learned potential, and not DFT (51 atoms): 49 s on one shared H100.", "r²SCAN+rVV10 relaxation, with the learned potential PET-MAD choosing the steps, 8 runs (48 to 51 atoms): 53 to 421 s each on 16 vCPUs (AMD EPYC, AMD EPYC 9755).", "r²SCAN+rVV10 single point, with a search for lower electronic states, 11 runs (48 to 51 atoms): 104 to 628 s each on 16 vCPUs (AMD EPYC, AMD EPYC 9755, Intel Xeon, Intel Xeon 6975P-C).", "r²SCAN+rVV10 relaxation of a molecule in the DFT code, with the learned potential PET-MAD choosing the steps, 2 runs (3 atoms): 35 to 133 s each on 8 vCPUs (AMD EPYC).", "r²SCAN+rVV10 single point of a molecule in the DFT code, with a search for lower electronic states, 2 runs (3 atoms): 69 to 90 s each on 8 vCPUs (AMD EPYC).", "r²SCAN+rVV10 search for saddles and their ends in the DFT code, with the learned potential PET-MAD choosing the steps (51 atoms): 4,966 s on 16 vCPUs (Intel Xeon).", "rev-vdW-DF2 single point of a molecule in the DFT code, with a search for lower electronic states (3 atoms): 36 s on 8 vCPUs (AMD EPYC).", "RPBE single point of a molecule in the DFT code, with a search for lower electronic states (3 atoms): 18 s on 8 vCPUs (AMD EPYC).", "HSE06-D3(BJ) single point of a molecule in the DFT code, with a search for lower electronic states (3 atoms): 30 s on 8 vCPUs (AMD EPYC).", "rev-vdW-DF2 single point, with a search for lower electronic states (48 atoms): 83 s on 16 vCPUs (AMD EPYC 9755).", "RPBE single point, with a search for lower electronic states (48 atoms): 62 s on 16 vCPUs (AMD EPYC).", "HSE06-D3(BJ) single point, with a search for lower electronic states (48 atoms): 23 s on one H100.", "rev-vdW-DF2 single points on 3 structures in the DFT code, with a search for lower electronic states (51 atoms): 645 s on 16 vCPUs (AMD EPYC 9755).", "RPBE single points on 3 structures in the DFT code, with a search for lower electronic states (51 atoms): 391 s on 16 vCPUs (Intel Xeon 6975P-C).", "HSE06-D3(BJ) single points on 3 structures in the DFT code, with a search for lower electronic states (51 atoms): 59 s on one H100.", "r²SCAN+rVV10 force constants by finite differences in the DFT code, 4 runs (48 to 51 atoms): 424 to 2,629 s each on 16 vCPUs (AMD EPYC 9755, Intel Xeon).", "r²SCAN+rVV10 force constants by finite differences in the DFT code (3 atoms): 182 s on 8 vCPUs (AMD EPYC)."]}